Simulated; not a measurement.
{"formula": "MgIn2Bi2", "space_group": "Cm", "property": "plasma frequency and Fermi velocity", "method": {"name": "r²SCAN+rVV10", "program": "The DFT code and BoltzTraP2 26.3.1", "known_error": "In our tests on 28 metals, its plasma frequencies missed the measured ones by 13% in the median and were mostly too high, most of all in the magnets Fe and FeSn, at 1.7 and 2.6 times the measured."}, "notes": ["BoltzTraP2 interpolated the bands from 8438 irreducible k-points. The sums over the Fermi surface are at 300 K, without spin–orbit coupling. The plasma frequency is Drude's, unscreened. All electrons are taken to have one mean free path λ, which isn't calculated. Correlations that make electrons heavier are left out."], "caution": "The crystal's structure or ground state is in some doubt; see the notes after the results.", "values": {"plasma_frequency_eV": 3.06, "rms_fermi_velocity_1e5_m_per_s": 6.57, "resistivity_times_mean_free_path_1e-16_ohm_m2": 37.7, "lowest_plasma_frequency_eV": 2.1, "highest_plasma_frequency_eV": 3.92, "resistivity_times_mean_free_path_along_best_axis_1e-16_ohm_m2": 24.2, "resistivity_times_mean_free_path_along_worst_axis_1e-16_ohm_m2": 66.6}, "structure": {"cell": {"a": 8.807, "b": 4.669, "c": 8.296, "beta": 117.19}, "sites": [["Mg", "2a", 0, 0, 0], ["In", "2a", 0.0601, 0, 0.4376], ["In", "2a", 0.4781, 0, 0.6401], ["Bi", "2a", 0.2625, 0, 0.8664], ["Bi", "2a", 0.6736, 0, 0.2781]], "relaxed_in": "r²SCAN+rVV10", "starting_structure": "a calculated one from the Alexandria database"}, "ground_state": {"method": "r²SCAN+rVV10", "program": "dft", "energy_above_hull_meV_per_atom": 86, "magnetic_order": "none"}, "notes_on_the_results": {"notes": ["The plasma frequency is 3.92 eV at 7° from [101], 2.89 along b and 2.10 at 3° from [10−1], with a root mean square of 3.06. On their own k-mesh, these sums have 0.25 states per eV and atom at the Fermi level.", "The resistivity times λ is 24.2 × 10⁻¹⁶ Ω m² at 6° from [101], 42.8 along b and 66.6 at 2° from [10−1], with a harmonic mean of 37.7.", "The remaining notes are on the crystal's structure and ground state.", "The crystal's relaxation moved far from the starting structure."]}, "run_times": {"this_property": ["r²SCAN+rVV10 single point with band energies, 11 runs (5 atoms, 288 k-points): from 9 s (bands at 152 k-points) to 66 s (bands at 2,813 k-points) on 16 vCPUs (AMD EPYC), summing to 4.8 min.", "BoltzTraP2, band interpolation and Boltzmann transport, 4 runs (5 atoms, 3 bands): from 6 s (152 irreducible k-points) to 40 s (2,881 irreducible k-points) on 4 vCPUs (AMD EPYC), summing to 58 s.", "BoltzTraP2, band interpolation and Boltzmann transport (5 atoms, 3 bands, 8,438 irreducible k-points): 3.0 min on 32 vCPUs (Intel Xeon).", "Together these used 3.0 vCPU-hours."]}}